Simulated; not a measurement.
{"formula": "Ca5MgTe6", "space_group": "C2/m", "property": "point defect", "of": {"defect": "Te vacancy", "site": ["Te", "4i", 0.2592, 0, 0.7438]}, "method": {"name": "HSE06 supercell at one k-point, with the atoms held where r²SCAN+rVV10 left them after a search in PBEsol, and corrected for its size", "program": "VASP 6.6.1, with our DFT code for the band gap and the permittivities, and pydefect 0.10.1 for the correction", "known_error": "Seven anion vacancies' levels were 0.5 eV from measured ones on average."}, "notes": ["Only the nearest neighbours are listed, so longer bonds may be left out.", "The remaining notes are on the crystal's structure and ground state.", "The gap in r²SCAN+rVV10 is typically 20 to 30% too narrow, by our tests.", "With spin–orbit coupling a gap in r²SCAN+rVV10 is usually too narrow, so it needn't be nearer the real one than the gap without."], "caution": "Some of these results are doubtful; see the notes after them.", "values": {"host_band_gap_eV": 2.37, "stable_charges": [2, 1, 0], "further_charges_may_be_stable": true, "transition_levels": [{"charges": "+2/+1", "above_valence_band_eV": 1.39, "below_conduction_band_eV": 0.98}, {"charges": "+1/0", "above_valence_band_eV": 1.7, "below_conduction_band_eV": 0.67}]}, "structure": {"cell": {"a": 7.693, "b": 13.328, "c": 7.691, "beta": 109.49}, "sites": [["Ca", "2a", 0, 0, 0], ["Ca", "4g", 0, 0.3307, 0], ["Ca", "4h", 0, 0.166, 0.5], ["Mg", "2d", 0, 0.5, 0.5], ["Te", "4i", 0.2592, 0, 0.7438], ["Te", "8j", 0.2425, 0.3384, 0.7435]], "relaxed_in": "r²SCAN+rVV10", "starting_structure": "a calculated one from the Alexandria database"}, "ground_state": {"method": "r²SCAN+rVV10", "program": "our DFT code", "energy_above_hull_meV_per_atom": 21, "magnetic_order": "none"}, "repeats": [{"of": "the study of a defect in HSE06", "report": ["Our DFT code repeated one HSE06 run for each charge that counts, on the structure that was picked from VASP's runs, with its own PAW files. Counting from the valence-band top, it has (+2/+1) at 1.38 eV (1.39 eV); (+1/0) at 1.69 eV (1.70 eV). VASP's values are in brackets. The gap, the step from the supercell's k-point to the true valence-band top and the permittivity weren't repeated. Our DFT code's orbitals weren't examined, so VASP's runs decide which states count.", "VASP finds no acceptor level, and the states that our DFT code repeated give none."], "run_times": {"this_calculation": ["Our DFT code, HSE06 single point, 4 runs (1 k-point): from 1.9 min (47 atoms) to 8.9 min (47 atoms, spin-polarised, charged cell) on 16 vCPUs (Intel Xeon), summing to 16 min.", "pydefect, finite-size charge corrections, 2 runs: 2 to 4 s each on 4 vCPUs (Intel Xeon).", "Our DFT code, r²SCAN+rVV10 single point with band energies (12 atoms, 4×4×4 k-mesh, bands at 26 k-points): 16 s on 16 vCPUs (Intel Xeon).", "Together these used 4.3 vCPU-hours."]}}], "notes_on_the_results": {"notes": ["Charges from +2 to 0 were calculated, in a supercell of 48 atoms whose images lie 11.8 Å apart. There, at one mean-value k-point, away from Γ, VASP relaxed nine defect structures with PBEsol, and then, with r²SCAN+rVV10, the best at each charge that the defect held. A relaxation stops, often at its first step in the second functional, once it is predicted to gain under 4 meV more in the first or 8 meV in the second, and that gain is counted. One that runs out of steps may have up to 50 meV left. The size correction (after Kumagai and Oba) uses a static permittivity of 13.2 to 13.5 by axis. Of two sites it is on the one that is lowest at a charge of +2, by 0.13 eV in PBEsol. Its other charges were started only there, and on another site its levels may differ.", "VASP then ran HSE06 on three of the defect's structures and on the perfect cell, with the atoms held. Those are the states that were stable in r²SCAN or might become so, and the hybrid hasn't tested any other charge. The valence-band top is the perfect cell's highest level, moved by r²SCAN's step from its k-point to the true top, and the gap of 2.4 eV is HSE06's by our DFT code. These values leave out spin–orbit coupling, which narrows the ground state's gap by 0.27 eV.", "As the Fermi level rises through the gap, the defect's charge goes from +2 to +1, then 0. (+2/+1) lies 1.39 eV above the valence-band top and 0.98 eV below the conduction-band bottom. (+1/0) lies 1.70 eV above the valence-band top and 0.67 eV below the conduction-band bottom. No negative state was found to be stable in the gap.", "Counting from the valence-band top, the study from r²SCAN+rVV10's energies, in the same gap, has (+2/+1) at 1.26 eV; (+1/0) at 1.72 eV.", "At a charge of +2, its nearest Mg (at first 3.04 Å away) moves about 0.4 Å outwards, and its 5 nearest Ca (at first 3.15 to 3.24 Å away) move about 0.25 Å outwards. At a charge of +1, with one unpaired electron and 54% of the atoms' spin on five Ca, its nearest Mg (at first 3.04 Å away) moves about 0.3 Å outwards, and its 5 nearest Ca (at first 3.15 to 3.24 Å away) move about 0.05 Å outwards. At a charge of 0, one Mg atom nearby moves 1.1 Å towards the site, and then has 4 Te at 3.22 Å and 4 Ca at 3.75 to 3.80 Å.", "No run was made at a negative charge, since the search stops where PBEsol shows no level of the defect's own for more electrons, so such a state isn't ruled out."]}, "run_times": {"this_property": ["Our DFT code, r²SCAN single point, 2 runs (12 atoms): 12 s (3×3×3 k-mesh) and 20 s (5×5×5 k-mesh) on 4 vCPUs (AMD EPYC).", "Our DFT code, r²SCAN single point with band energies (12 atoms, 3×3×3 k-mesh, bands at 73 k-points): 13 s on 16 vCPUs (AMD EPYC).", "Our DFT code, r²SCAN single point with band energies, 2 runs (12 atoms, 3×3×3 k-mesh): 17 s (bands at 23 k-points) and 18 s (bands at 32 k-points) on 4 vCPUs (AMD EPYC).", "Our DFT code, HSE06 single point with band energies, 2 runs (12 atoms, 3×3×3 k-mesh): 82 s (bands at 1 k-point) and 2.7 min (bands at 3 k-points) on 16 vCPUs (AMD EPYC).", "Our DFT code, r²SCAN single point with band energies (12 atoms, 4×4×4 k-mesh, bands at 4 k-points): 11 s on 4 vCPUs (AMD EPYC).", "Our DFT code, r²SCAN DFPT Γ-point phonons, permittivity and Born charges with their ground state (12 atoms, 36 k-points, further k-points of its own for the field's response): 73 s on 16 vCPUs (AMD EPYC).", "pydefect, finite-size charge corrections, 10 runs: 2 to 3 s each on 4 vCPUs, summing to 22 s.", "Its runs, timed or not, include those on the perfect crystal, and the semilocal search for the defect's structures."]}}